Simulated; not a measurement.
{"material": "amorphous SiO₂/largely crystalline HfO₂ with an oxide layer of 50% Cs and 50% Te", "family": "dipole layers between amorphous silica and largely crystalline hafnia", "design": {"dopant": "Te", "codopant": "Cs", "share": 50}, "added_cations_1e14_per_cm2": {"Cs": 3.63, "Te": 3.63}, "method": "Learned potentials made this structure. NEP89 quenched the two films, and PET-MAD relaxed them, and then, with every mass set to 25 u, melted the middle of the stack at 5000 K, held it at 3200 K for 4.5 ps, cooled it to 1400 K in 9 ps and then to 100 K, and relaxed it. r²SCAN at 500 eV (PAW, Γ point, dipole correction) then relaxed it for up to 12 steps, towards 0.12 eV/Å. Atoms tagged 0 stayed where the potentials put them, and those tagged 2 moved as one body. The undoped stacks' and crystalline oxides' values were calculated beforehand in the DFT code, with the same PAW files. A threshold shift is the vacuum step of a blank, which is the same stack with a layer of HfO₂, less this stack's.", "check_against_measurements": "This method missed its check: for six elements, differences between mean shifts were 0.32 V off, where 0.25 was allowed and predicting no change gives 0.44. That supports a large change's direction, and not its size. The other quantities are unchecked. No measured shift was compared for Cs. No measured shift was compared for Te.", "limits": "There is no silicon channel, gate metal or fixed charge, and the layer was put at the interface by hand. The potentials have no explicit long-range electrostatics. PET-MAD's energies favour large dipoles more than r²SCAN's do, so it probably exaggerates differences between layers. The slab's free faces can set its gap. The melt's height is fixed by an assumed volume for each oxide, which the added thickness mostly repeats.", "note": "This is one small glass. Its step scatters from glass to glass by 0.6 to 1.2 V, depending on the layer, so only the mean of many is a prediction. A state's shares are as the DFT code divides it among the atoms, and another division would give other shares.", "zero_of_the_shifts": "The blank only adds HfO₂ to HfO₂, which should shift nothing, yet its vacuum step lies 0.26 ± 0.05 V from that of the stack with no layer, for an unknown cause. So the zero of these shifts is unsure by about that much, and those from the blank were mostly more negative than the measured ones.", "threshold_shift_of_all_cells_V": {"mean": -1.445, "standard_error": 0.093, "cells": 127, "mean_from_the_stack_with_no_layer": -1.183}, "r2SCAN": {"vacuum_step_hafnia_less_silica_eV": -0.545, "slab_gap_eV": 2.596, "highest_filled_state_shares": {"O": 0.95, "Si": 0.0, "Hf": 0.04, "Cs": 0.0, "Te": 0.0}, "lowest_empty_state_shares": {"O": 0.4, "Si": 0.01, "Hf": 0.02, "Cs": 0.04, "Te": 0.53}, "threshold_shift_V": -1.145, "largest_force_left_eV_per_angstrom": 0.057, "dopants": {"Cs": {"effective_coordination_number": 6.72, "oxygen_bond_angstrom": 3.143, "share_of_its_oxygens_on_Si": 0.38, "share_of_its_oxygens_on_Hf": 0.54}, "Te": {"effective_coordination_number": 3.13, "oxygen_bond_angstrom": 1.894, "share_of_its_oxygens_on_Si": 0.23, "share_of_its_oxygens_on_Hf": 0.62}}, "Si_O_Si_bridges": 46, "oxygens_on_one_Si": 4, "O_O_bonds": 0}, "structure_from_the_learned_potentials": {"cell_angstrom": [10.5, 10.5, 30.0], "elements": "O O O O O O O O O Si O O Si Si O Si Si Si O O O O O O O Si O O O O O Si O O O O O O O O O O Si Si Si O Si O O O Si O O O Si Si O O Si Si Si O Si O Si Si O O Si O Si Si O Hf O O O O O O O Hf Hf O O O Hf Hf O Hf O O O Hf Hf O Hf O O O Hf O O O O O O Hf O O O O Hf O O Hf O Hf Hf O O O O Hf O Hf O O O O O Hf O Hf Hf O Hf Hf O Hf O Hf O O O Cs O Te Cs O Cs Te O Te O O O O O Cs Te O", "tags": "100100010010101110101101110110001101111000110010000000101110111110110000222121121221112121122211111112121211212221111122122112111222221221222122111111111111111111", "positions_angstrom": [[2.827, 2.531, 10.261], [7.977, 2.748, 6.777], [0.426, 9.484, 7.359], [2.964, 9.412, 12.339], [2.584, 2.646, 5.649], [4.185, 0.449, 6.11], [9.515, 9.741, 5.172], [1.629, 5.594, 9.829], [2.039, 4.202, 7.676], [7.746, 1.691, 7.972], [0.396, 9.887, 12.189], [6.371, 1.012, 7.516], [2.444, 1.193, 9.404], [0.568, 9.525, 5.733], [5.825, 4.437, 13.691], [5.432, 5.422, 9.556], [1.49, 5.534, 11.44], [9.56, 9.828, 8.147], [5.781, 9.351, 10.536], [1.297, 8.131, 5.235], [8.679, 6.052, 10.03], [3.725, 0.258, 9.677], [8.597, 4.931, 5.535], [7.446, 8.06, 12.168], [7.542, 2.191, 9.483], [2.811, 2.704, 11.897], [0.085, 3.268, 6.147], [7.717, 5.117, 12.268], [6.04, 6.864, 9.979], [8.351, 9.051, 7.391], [9.152, 0.88, 7.977], [5.559, 10.349, 6.768], [4.222, 2.719, 12.672], [10.43, 5.698, 11.962], [2.138, 6.81, 7.411], [1.019, 0.722, 10.014], [9.681, 9.475, 9.731], [7.051, 2.673, 11.964], [2.045, 4.158, 12.109], [9.245, 4.48, 8.119], [2.243, 1.184, 7.802], [7.773, 6.522, 7.486], [9.037, 5.16, 11.319], [3.345, 7.996, 11.626], [9.147, 3.828, 6.611], [1.614, 5.299, 5.352], [6.35, 4.164, 12.173], [8.038, 7.598, 5.15], [1.598, 0.23, 5.4], [6.657, 4.666, 8.746], [1.607, 3.85, 6.157], [4.051, 5.562, 8.669], [10.165, 6.702, 6.515], [6.602, 9.758, 5.629], [8.266, 2.345, 10.901], [1.216, 6.734, 6.076], [1.986, 1.441, 12.563], [4.807, 7.564, 12.172], [4.55, 9.392, 9.482], [2.69, 1.112, 6.232], [6.191, 7.903, 11.271], [2.267, 6.844, 12.004], [10.302, 0.022, 10.814], [3.479, 8.234, 10.001], [1.782, 10.365, 12.985], [8.066, 5.465, 8.667], [5.332, 4.587, 10.976], [9.104, 1.026, 11.297], [8.619, 6.443, 6.114], [5.19, 9.317, 8.0], [2.451, 5.576, 8.424], [8.099, 9.102, 5.78], [5.54, 3.937, 23.033], [4.07, 7.438, 24.42], [2.774, 2.191, 24.795], [8.337, 3.816, 18.514], [5.216, 9.188, 24.846], [2.536, 5.781, 17.281], [9.36, 2.583, 20.65], [8.069, 3.939, 22.843], [5.076, 4.61, 16.256], [6.656, 5.688, 23.324], [1.405, 2.191, 23.32], [1.144, 2.076, 21.259], [6.045, 5.642, 21.255], [0.783, 7.496, 19.17], [1.407, 9.19, 23.318], [9.146, 5.595, 18.33], [10.468, 2.188, 24.847], [5.145, 0.664, 20.816], [0.511, 4.682, 18.776], [2.775, 9.192, 24.793], [2.773, 5.694, 24.794], [4.07, 0.438, 24.423], [7.689, 3.732, 20.444], [5.766, 0.729, 18.824], [2.244, 5.978, 19.319], [8.342, 0.565, 19.428], [4.386, 5.754, 19.246], [8.715, 7.394, 19.236], [7.603, 8.999, 19.419], [2.82, 7.44, 22.836], [6.02, 7.737, 18.954], [5.214, 5.687, 24.846], [3.658, 10.193, 19.981], [8.024, 5.69, 24.8], [1.847, 7.502, 15.167], [4.531, 4.061, 20.771], [0.29, 3.94, 23.034], [6.221, 9.163, 21.087], [0.291, 7.44, 23.033], [10.468, 9.189, 24.846], [9.32, 7.439, 24.426], [0.691, 0.288, 19.197], [6.707, 2.11, 21.287], [5.497, 6.126, 17.497], [4.548, 7.545, 16.409], [10.116, 7.467, 20.838], [4.068, 3.937, 24.424], [8.07, 0.439, 22.841], [7.541, 9.77, 17.408], [8.026, 2.191, 24.801], [8.071, 7.438, 22.842], [0.461, 3.902, 20.662], [1.105, 5.851, 21.221], [6.657, 2.19, 23.326], [1.017, 9.129, 21.242], [4.061, 2.205, 21.051], [9.069, 9.236, 20.868], [2.819, 0.44, 22.837], [5.542, 0.44, 23.034], [9.322, 0.438, 24.424], [0.291, 0.439, 23.03], [1.405, 5.691, 23.32], [5.079, 7.374, 20.638], [5.216, 2.188, 24.85], [6.658, 9.189, 23.323], [10.116, 0.634, 20.78], [5.544, 7.438, 23.032], [9.32, 3.939, 24.427], [8.025, 9.192, 24.798], [2.018, 9.285, 19.451], [2.817, 3.94, 22.839], [10.467, 5.69, 24.848], [2.605, 4.153, 20.087], [5.884, 0.106, 13.234], [9.161, 5.32, 20.543], [7.347, 1.092, 17.894], [9.237, 8.34, 14.329], [1.742, 10.118, 14.559], [2.965, 2.028, 17.968], [3.246, 8.827, 15.748], [9.297, 3.595, 10.931], [1.443, 5.734, 15.798], [2.466, 9.257, 17.366], [10.205, 5.984, 16.444], [7.433, 6.026, 17.234], [5.898, 3.671, 19.444], [5.384, 2.058, 15.295], [8.151, 3.833, 15.311], [4.45, 3.533, 14.731], [3.171, 7.634, 20.159]]}, "structure_after_r2SCAN": {"cell_angstrom": [10.5, 10.5, 30.0], "elements": "O O O O O O O O O Si O O Si Si O Si Si Si O O O O O O O Si O O O O O Si O O O O O O O O O O Si Si Si O Si O O O Si O O O Si Si O O Si Si Si O Si O Si Si O O Si O Si Si O Hf O O O O O O O Hf Hf O O O Hf Hf O Hf O O O Hf Hf O Hf O O O Hf O O O O O O Hf O O O O Hf O O Hf O Hf Hf O O O O Hf O Hf O O O O O Hf O Hf Hf O Hf Hf O Hf O Hf O O O Cs O Te Cs O Cs Te O Te O O O O O Cs Te O", "tags": "100100010010101110101101110110001101111000110010000000101110111110110000222121121221112121122211111112121211212221111122122112111222221221222122111111111111111111", "positions_angstrom": [[2.706, 2.553, 10.224], [7.977, 2.748, 6.777], [0.426, 9.484, 7.359], [2.88, 9.478, 12.332], [2.584, 2.646, 5.649], [4.185, 0.449, 6.11], [9.515, 9.741, 5.172], [1.61, 5.616, 9.811], [2.039, 4.202, 7.676], [7.746, 1.691, 7.972], [0.307, 9.859, 12.189], [6.371, 1.012, 7.516], [2.431, 1.179, 9.4], [0.568, 9.525, 5.733], [5.735, 4.405, 13.616], [5.426, 5.419, 9.555], [1.468, 5.58, 11.422], [9.56, 9.828, 8.147], [5.795, 9.372, 10.521], [1.297, 8.131, 5.235], [8.672, 6.087, 10.012], [3.774, 0.329, 9.672], [8.597, 4.931, 5.535], [7.423, 8.063, 12.174], [7.54, 2.214, 9.471], [2.703, 2.717, 11.858], [0.085, 3.268, 6.147], [7.681, 5.143, 12.235], [5.999, 6.859, 10.018], [8.351, 9.051, 7.391], [9.152, 0.88, 7.977], [5.559, 10.349, 6.768], [4.11, 2.637, 12.619], [10.41, 5.741, 11.945], [2.138, 6.81, 7.411], [1.039, 0.594, 9.982], [9.631, 9.451, 9.724], [7.064, 2.684, 11.951], [2.01, 4.202, 12.091], [9.245, 4.48, 8.119], [2.243, 1.184, 7.802], [7.773, 6.522, 7.486], [9.018, 5.205, 11.31], [3.304, 8.07, 11.623], [9.147, 3.828, 6.611], [1.614, 5.299, 5.352], [6.339, 4.164, 12.136], [8.038, 7.598, 5.15], [1.598, 0.23, 5.4], [6.657, 4.666, 8.746], [1.607, 3.85, 6.157], [4.051, 5.562, 8.669], [10.165, 6.702, 6.515], [6.602, 9.758, 5.629], [8.276, 2.374, 10.883], [1.216, 6.734, 6.076], [1.791, 1.498, 12.487], [4.767, 7.665, 12.184], [4.556, 9.434, 9.484], [2.69, 1.112, 6.232], [6.163, 7.929, 11.283], [2.258, 6.882, 11.976], [10.276, -0.009, 10.796], [3.458, 8.307, 9.999], [1.67, 10.424, 12.95], [8.066, 5.465, 8.667], [5.308, 4.549, 10.944], [9.13, 1.064, 11.252], [8.619, 6.443, 6.114], [5.19, 9.317, 8.0], [2.451, 5.576, 8.424], [8.099, 9.102, 5.78], [5.028, 4.394, 22.69], [3.558, 7.894, 24.077], [2.263, 2.647, 24.452], [8.017, 4.283, 18.215], [4.705, 9.644, 24.503], [2.157, 5.836, 17.031], [8.863, 3.025, 20.37], [7.558, 4.396, 22.5], [4.87, 4.708, 16.095], [6.145, 6.144, 22.98], [0.894, 2.647, 22.977], [0.657, 2.48, 20.901], [5.664, 6.056, 20.933], [0.315, 7.856, 18.822], [0.895, 9.646, 22.975], [8.835, 6.071, 17.986], [9.956, 2.644, 24.504], [4.624, 1.094, 20.441], [0.104, 5.04, 18.487], [2.264, 9.649, 24.45], [2.262, 6.15, 24.451], [3.558, 0.894, 24.08], [7.29, 4.266, 20.093], [5.236, 1.232, 18.464], [1.813, 6.373, 19.03], [7.788, 1.006, 19.129], [3.897, 6.166, 19.103], [8.314, 7.871, 18.848], [7.124, 9.401, 19.094], [2.308, 7.896, 22.492], [5.66, 8.0, 18.707], [4.703, 6.143, 24.502], [3.152, 10.626, 19.633], [7.513, 6.147, 24.456], [1.66, 7.659, 14.945], [4.155, 4.437, 20.418], [-0.222, 4.397, 22.69], [5.71, 9.616, 20.733], [-0.221, 7.896, 22.69], [9.957, 9.646, 24.503], [8.809, 7.896, 24.082], [0.154, 0.654, 18.821], [6.037, 2.777, 20.891], [5.276, 6.143, 17.434], [4.167, 7.522, 16.352], [9.641, 7.904, 20.506], [3.557, 4.393, 24.08], [7.558, 0.896, 22.498], [7.004, 10.214, 17.087], [7.514, 2.648, 24.457], [7.56, 7.895, 22.498], [0.021, 4.325, 20.362], [0.636, 6.299, 20.895], [6.146, 2.646, 22.982], [0.522, 9.566, 20.895], [3.504, 2.62, 20.5], [8.562, 9.661, 20.556], [2.308, 0.896, 22.494], [5.03, 0.896, 22.69], [8.811, 0.894, 24.081], [-0.22, 0.896, 22.686], [0.893, 6.147, 22.976], [4.604, 7.783, 20.342], [4.705, 2.645, 24.507], [6.146, 9.645, 22.98], [9.61, 1.053, 20.422], [5.032, 7.895, 22.689], [8.808, 4.395, 24.084], [7.514, 9.648, 24.455], [1.539, 9.67, 19.114], [2.306, 4.396, 22.496], [9.955, 6.146, 24.505], [2.162, 4.594, 19.86], [5.792, 0.165, 13.218], [8.729, 5.819, 20.216], [6.831, 1.533, 17.566], [8.87, 8.676, 14.551], [1.641, 10.28, 14.529], [2.292, 2.444, 17.704], [3.078, 8.905, 15.626], [9.284, 3.642, 10.904], [1.164, 5.915, 15.501], [2.168, 9.399, 17.141], [9.938, 6.307, 16.1], [7.144, 6.38, 16.888], [5.531, 4.385, 18.892], [5.316, 2.124, 15.287], [8.112, 4.022, 15.182], [4.344, 3.552, 14.663], [2.701, 8.081, 19.848]]}, "run_times": ["melt and quench of 2 cells with the learned potential PET-MAD, 64 runs (162 atoms): 2,031 to 5,428 s each on 4 vCPUs (AMD EPYC, Intel Xeon).", "r²SCAN relaxation, 127 runs (162 atoms): 138 to 1,164 s each on 16 vCPUs (AMD EPYC, Intel Xeon).", "HSE06 single point, 4 runs (162 atoms): 661 to 1,314 s each on 16 vCPUs (AMD EPYC, Intel Xeon)."]}